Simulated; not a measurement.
{"material": "ZrNCl on MoSe₂", "family": "stacked monolayers of unlike semiconductors", "design": {"first": "MoSe2", "second": "ZrNCl"}, "what": "The band offsets of one monolayer on another. The barrier for an electron is the second sheet's conduction edge less the first's, and for a hole the first's valence edge less the second's. Where a sheet's two faces are of different elements, the one named last faces the other sheet. A polar sheet's free structure may be given either way up. No sheet's stability was tested. Structures are Cartesian, in Å.", "method": "Each free sheet is relaxed in r²SCAN+rVV10 within its structure type, after a rough relaxation in PBEsol. Its band edges against the vacuum are HSE06's, with r²SCAN's shift by spin–orbit coupling. A slightly strained common cell, relaxed in r²SCAN+rVV10, adds the dipole that joining makes. It stands for a twisted or incommensurate stack, on which the spacing and binding depend. The sheets' mixing of states and screening of each other are left out, as are excitons, and an alloy is one ordered cell. All is in VASP, without spin polarisation.", "check_against_measurements": {"summary": "No barrier for electrons was scored against a measurement in this family. Five between dichalcogenides of Mo, W or Pt were missed by 0.07 eV on average (Baranowski 2017, Li 2021, Catanzaro 2023, Zhao 2024, Zhang 2025). The one that was found for another sheet, from MoS₂ into BN, is converted from two measurements for holes that disagree (Xing 2020, Huberich 2026), and the calculation is 1.3 eV under their mean. The barrier for holes failed its check, mostly through doubtful measurements that it missed by up to 2.8 eV, as from WSe₂ into SnS₂ (Zribi 2019). It was 0.4 to 0.5 eV too small into BN from three dichalcogenides (Ulstrup 2019, Sushko 2020, Magorrian 2022), and 0.4 too large from MoSe₂ into PbI₂ (Xiao 2020). From WS₂ into GaS it is 0.97 eV, against 0.58 for stoichiometric GaS and 0.92 for a sulphur-poor film (Lu 2021). The least change below is a guess from those misses. No binding energy was checked.", "properties": {"barrier for electrons": {"bar": "unchecked", "least_change_taken_as_resolved": "0.6 eV"}}, "failed": {"barrier for holes": "an error in a change of 1.12 eV, against a bar of 0.35 and 1.07 for predicting no change, mostly through three doubtful measurements among nine"}}, "first": {"name": "MoSe2", "formula": "MoSe2", "structure_type": "trigonal prisms, like MoS₂", "edges_against_the_facing_vacuum_eV": {"r2SCAN": {"valence": -5.551, "conduction": -3.987}, "HSE06": {"valence": -5.744, "conduction": -3.84}, "HSE06_with_spin_orbit_shift": {"valence": -5.643, "conduction": -3.849}}, "edges_in_this_cell's_zone": ["K", "K"], "gap_eV": 1.795, "least_direct_gap_eV": 1.795, "vacuum_rise_from_far_to_facing_side_eV": 0.0, "before_relaxing": {"symbols": ["Se", "Mo", "Se"], "cell": [[3.3536, 0.0, 0.0], [-1.6768, 2.904303, 0.0], [0.0, 0.0, 17.349461]], "positions": [[-0.0, 1.936202, 7.0], [0.0, 0.0, 8.674731], [-0.0, 1.936202, 10.349461]]}, "relaxed": {"symbols": ["Se", "Mo", "Se"], "cell": [[3.307754, 0.0, 0.0], [-1.653877, 2.864599, 0.0], [0.0, 0.0, 17.318361]], "positions": [[-0.0, 1.909733, 7.0], [-0.0, 0.0, 8.65918], [-0.0, 1.909733, 10.318361]]}}, "second": {"name": "ZrNCl", "formula": "ZrNCl", "structure_type": "like β-ZrNCl", "edges_against_the_facing_vacuum_eV": {"r2SCAN": {"valence": -6.923, "conduction": -4.716}, "HSE06": {"valence": -7.365, "conduction": -4.481}, "HSE06_with_spin_orbit_shift": {"valence": -7.365, "conduction": -4.483}}, "edges_in_this_cell's_zone": ["Γ", "K"], "gap_eV": 2.881, "least_direct_gap_eV": 3.187, "vacuum_rise_from_far_to_facing_side_eV": -0.0, "before_relaxing": {"symbols": ["Cl", "Zr", "N", "N", "Zr", "Cl"], "cell": [[3.62, 0.0, 0.0], [-1.81, 3.135012, 0.0], [0.0, 0.0, 20.143708]], "positions": [[1.81, 1.045004, 7.0], [0.0, 0.0, 8.771854], [-0.0, 2.090008, 9.221854], [0.0, 0.0, 10.921854], [-0.0, 2.090008, 11.371854], [1.81, 1.045004, 13.143708]]}, "relaxed": {"symbols": ["Cl", "Zr", "N", "N", "Zr", "Cl"], "cell": [[3.605669, 0.0, 0.0], [-1.802835, 3.122601, 0.0], [0.0, 0.0, 20.232315]], "positions": [[1.802835, 1.040867, 7.0], [0.0, -0.0, 8.803427], [0.0, 2.081734, 9.259078], [0.0, -0.0, 10.973237], [0.0, 2.081734, 11.428889], [1.802835, 1.040867, 13.232315]]}}, "alignment": "type II, with electrons in ZrNCl and holes in MoSe₂, 1.09 eV apart", "barriers_from_first_into_second_eV": {"electron": -0.703, "hole": 1.789}, "stack": {"principal_strains": [[-0.0191, -0.0191], [0.0203, 0.0203]], "spacing_A": 3.526, "rigid_binding_meV_per_A2": 14.16, "rise_of_second_sheet_by_the_dipole_eV": -0.068, "before_relaxing": {"symbols": ["Se", "Mo", "Se", "Se", "Mo", "Se", "Se", "Mo", "Se", "Se", "Mo", "Se", "Se", "Mo", "Se", "Se", "Mo", "Se", "Se", "Mo", "Se", "Se", "Mo", "Se", "Se", "Mo", "Se", "Cl", "Zr", "N", "N", "Zr", "Cl", "Cl", "Zr", "N", "N", "Zr", "Cl", "Cl", "Zr", "N", "N", "Zr", "Cl", "Cl", "Zr", "N", "N", "Zr", "Cl", "Cl", "Zr", "N", "N", "Zr", "Cl", "Cl", "Zr", "N", "N", "Zr", "Cl", "Cl", "Zr", "N", "N", "Zr", "Cl"], "cell": [[9.733372, 0.0, 0.0], [-4.866686, 8.429348, 0.0], [0.0, 0.0, 26.826676]], "positions": [[-0.0, 1.873189, 7.0], [0.0, 0.0, 8.65918], [-0.0, 1.873189, 10.318361], [-1.622229, 4.682971, 7.0], [-1.622229, 2.809783, 8.65918], [-1.622229, 4.682971, 10.318361], [-3.244458, 7.492754, 7.0], [-3.244458, 5.619565, 8.65918], [-3.244458, 7.492754, 10.318361], [3.244457, 1.873189, 7.0], [3.244457, 0.0, 8.65918], [3.244457, 1.873189, 10.318361], [1.622228, 4.682971, 7.0], [1.622229, 2.809783, 8.65918], [1.622228, 4.682971, 10.318361], [-0.0, 7.492754, 7.0], [-0.0, 5.619565, 8.65918], [-0.0, 7.492754, 10.318361], [6.488915, 1.873189, 7.0], [6.488915, 0.0, 8.65918], [6.488915, 1.873189, 10.318361], [4.866686, 4.682971, 7.0], [4.866686, 2.809783, 8.65918], [4.866686, 4.682971, 10.318361], [3.244457, 7.492754, 7.0], [3.244457, 5.619565, 8.65918], [3.244457, 7.492754, 10.318361], [3.786203, 4.585373, 19.826676], [5.871927, 4.98677, 18.023249], [5.176686, 2.979783, 17.567598], [5.871927, 4.98677, 15.853439], [5.176686, 2.979783, 15.397787], [3.786203, 4.585373, 13.594361], [4.481444, 0.972795, 19.826676], [6.567168, 1.374193, 18.023249], [1.00524, 7.796553, 17.567598], [6.567168, 1.374193, 15.853439], [1.00524, 7.796553, 15.397787], [4.481444, 0.972795, 13.594361], [0.309999, 5.789565, 19.826676], [2.395722, 6.190963, 18.023249], [1.700481, 4.183975, 17.567598], [2.395722, 6.190963, 15.853439], [1.700481, 4.183975, 15.397787], [0.309999, 5.789565, 13.594361], [1.00524, 2.176988, 19.826676], [3.090963, 2.578385, 18.023249], [2.395722, 0.571398, 17.567598], [3.090963, 2.578385, 15.853439], [2.395722, 0.571398, 15.397787], [1.00524, 2.176988, 13.594361], [-3.166205, 6.993758, 19.826676], [-1.080482, 7.395155, 18.023249], [-1.775723, 5.388168, 17.567598], [-1.080482, 7.395155, 15.853439], [-1.775723, 5.388168, 15.397787], [-3.166205, 6.993758, 13.594361], [7.262408, 3.38118, 19.826676], [-0.385241, 3.782578, 18.023249], [8.65289, 1.77559, 17.567598], [-0.385241, 3.782578, 15.853439], [8.65289, 1.77559, 15.397787], [7.262408, 3.38118, 13.594361], [3.090962, 8.197951, 19.826676], [0.31, 0.17, 18.023249], [4.481444, 6.59236, 17.567598], [0.31, 0.17, 15.853439], [4.481444, 6.59236, 15.397787], [3.090962, 8.197951, 13.594361]]}, "relaxed": {"symbols": ["Se", "Mo", "Se", "Se", "Mo", "Se", "Se", "Mo", "Se", "Se", "Mo", "Se", "Se", "Mo", "Se", "Se", "Mo", "Se", "Se", "Mo", "Se", "Se", "Mo", "Se", "Se", "Mo", "Se", "Cl", "Zr", "N", "N", "Zr", "Cl", "Cl", "Zr", "N", "N", "Zr", "Cl", "Cl", "Zr", "N", "N", "Zr", "Cl", "Cl", "Zr", "N", "N", "Zr", "Cl", "Cl", "Zr", "N", "N", "Zr", "Cl", "Cl", "Zr", "N", "N", "Zr", "Cl", "Cl", "Zr", "N", "N", "Zr", "Cl"], "cell": [[9.733372, 0.0, 0.0], [-4.866686, 8.429348, 0.0], [0.0, 0.0, 27.017389]], "positions": [[-0.001618, 1.875567, 7.001833], [-0.001833, 0.000444, 8.679387], [-0.005556, 1.87052, 10.366041], [-1.620196, 4.683123, 7.003366], [8.108777, 2.81075, 8.686918], [-1.621705, 4.685554, 10.371243], [-3.242812, 7.493636, 7.0], [6.491041, 5.620293, 8.683007], [-3.245799, 7.497851, 10.357928], [3.244229, 1.874654, 7.003606], [3.246149, 0.00222, 8.684612], [3.242223, 1.874661, 10.371096], [1.621036, 4.682025, 7.003791], [1.620517, 2.809688, 8.68707], [1.623578, 4.68135, 10.372254], [0.000482, 7.492018, 7.00363], [0.001142, 5.619927, 8.688703], [-0.000189, 7.493717, 10.371735], [6.488182, 1.872925, 7.004007], [6.488227, -0.000878, 8.686197], [6.488446, 1.871094, 10.372051], [4.867852, 4.681097, 7.002147], [4.867022, 2.808942, 8.687519], [4.871886, 4.684091, 10.366581], [3.242355, 7.490826, 7.000699], [3.245175, 5.615785, 8.68391], [3.24657, 7.486946, 10.360717], [3.786361, 4.585596, 20.01446], [5.872072, 4.985596, 18.240405], [5.176, 2.979539, 17.804863], [5.871205, 4.984921, 16.106214], [5.177003, 2.97947, 15.670246], [3.778495, 4.586072, 13.892206], [4.481788, 0.972807, 20.016754], [6.56745, 1.375008, 18.239385], [1.005303, 7.796827, 17.803799], [6.567264, 1.375968, 16.105729], [1.006079, 7.796856, 15.669158], [4.48414, 0.970483, 13.889787], [0.309344, 5.789172, 20.017389], [2.394969, 6.191952, 18.239871], [1.700834, 4.18478, 17.804617], [2.395568, 6.191265, 16.105537], [1.701017, 4.184004, 15.669915], [0.308684, 5.788598, 13.889803], [1.004385, 2.1779, 20.015654], [3.090849, 2.57868, 18.240572], [2.395635, 0.571674, 17.804483], [3.091678, 2.57826, 16.106422], [2.396231, 0.573295, 15.67138], [1.011504, 2.1791, 13.893275], [-3.166346, 6.993806, 20.017008], [-1.080491, 7.394229, 18.240245], [-1.775441, 5.387808, 17.803865], [-1.079654, 7.395414, 16.105899], [-1.775628, 5.388146, 15.669914], [-3.16576, 6.987189, 13.903577], [7.261509, 3.379729, 20.015551], [-0.384811, 3.781539, 18.238907], [8.653009, 1.776086, 17.803837], [-0.384887, 3.782319, 16.104588], [8.652899, 1.776944, 15.668452], [7.261073, 3.381019, 13.889155], [3.091897, 8.197483, 20.015099], [0.309738, 0.170336, 18.239678], [4.482142, 6.591779, 17.80437], [0.309864, 0.171026, 16.10547], [4.481371, 6.59209, 15.672336], [3.091082, 8.204901, 13.898212]]}}, "run_times": ["r²SCAN+rVV10 relaxation of a free sheet in VASP, on 10×10 k-points (3 atoms): 293 s on 16 vCPUs (Intel Xeon).", "r²SCAN and HSE06 bands of a free sheet in VASP, on 18×18 k-points, 2 runs (3 to 6 atoms): 258 to 616 s each on 16 vCPUs (AMD EPYC, Intel Xeon).", "r²SCAN bands of a free sheet with spin–orbit coupling in VASP, on 36×36 k-points, 2 runs (3 to 6 atoms): 449 to 454 s each on 16 vCPUs (AMD EPYC, Intel Xeon).", "r²SCAN+rVV10 relaxation of a free sheet in VASP, on 9×9 k-points (6 atoms): 599 s on 16 vCPUs (AMD EPYC).", "r²SCAN+rVV10 search for the stack's spacing in VASP, on 3×3 k-points (69 atoms): 7,857 s on 16 vCPUs (Intel Xeon).", "r²SCAN+rVV10 relaxation of the stack in VASP, on 3×3 k-points (69 atoms): 5,451 s on 16 vCPUs (AMD EPYC).", "r²SCAN+rVV10 energy and dipole of the stack in VASP, on 3×3 k-points (69 atoms): 1,594 s on 16 vCPUs (AMD EPYC).", "r²SCAN+rVV10 energy and dipole of the stack's lower sheet in VASP, on 3×3 k-points (27 atoms): 801 s on 16 vCPUs (AMD EPYC).", "r²SCAN+rVV10 energy and dipole of the stack's upper sheet in VASP, on 3×3 k-points (42 atoms): 850 s on 16 vCPUs (AMD EPYC)."]}